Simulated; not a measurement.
{"formula": "Pd6AuZn5", "space_group": "Immm", "property": "plasma frequency and Fermi velocity", "method": {"name": "r²SCAN", "program": "The DFT code and BoltzTraP2 26.3.1", "known_error": "In our tests on 28 metals, its plasma frequencies missed the measured ones by 13% in the median and were mostly too high, most of all in the magnets Fe and FeSn, at 1.7 and 2.6 times the measured."}, "notes": ["BoltzTraP2 interpolated the bands from 1513 irreducible k-points. The sums over the Fermi surface are at 300 K, without spin–orbit coupling. The plasma frequency is Drude's, unscreened. All electrons are taken to have one mean free path λ, which isn't calculated. Correlations that make electrons heavier are left out."], "structure": {"cell": {"a": 4.119, "b": 6.846, "c": 12.203}, "sites": [["Pd", "4g", 0, 0.2742, 0], ["Pd", "8l", 0, 0.2337, 0.3291], ["Au", "2b", 0, 0.5, 0.5], ["Zn", "2c", 0.5, 0.5, 0], ["Zn", "4i", 0, 0, 0.1568], ["Zn", "4j", 0.5, 0, 0.3266]], "relaxed_in": "r²SCAN", "starting_structure": "a calculated one from the Alexandria database"}, "values": {"plasma_frequency_eV": 6.17, "rms_fermi_velocity_1e5_m_per_s": 10.2, "resistivity_times_mean_free_path_1e-16_ohm_m2": 13.6, "lowest_plasma_frequency_eV": 5.28, "highest_plasma_frequency_eV": 7.33, "resistivity_times_mean_free_path_along_best_axis_1e-16_ohm_m2": 9.71, "resistivity_times_mean_free_path_along_worst_axis_1e-16_ohm_m2": 17.9}, "ground_state": {"method": "r²SCAN", "program": "dft", "energy_above_hull_meV_per_atom": 0, "magnetic_order": "none"}, "notes_on_the_results": {"notes": ["The plasma frequency is 7.33 eV along b, 5.71 along c and 5.28 along a, with a root mean square of 6.17. On their own k-mesh, these sums have 0.20 states per eV and atom at the Fermi level.", "The resistivity times λ is 9.71 × 10⁻¹⁶ Ω m² along b, 16.0 along c and 17.9 along a, with a harmonic mean of 13.6."]}, "run_times": {"this_property": ["r²SCAN single point with band energies, 8 runs (12 atoms, 300 k-points): from 15 s (bands at 93 k-points) to 28 s (bands at 757 k-points) on 16 vCPUs (AMD EPYC), summing to 3.2 min.", "BoltzTraP2, band interpolation and Boltzmann transport, 4 runs (12 atoms, 6 bands): from 13 s (221 irreducible k-points) to 30 s (1,513 irreducible k-points) on 4 vCPUs (AMD EPYC), summing to 77 s.", "Together these used 56 vCPU-minutes."]}}